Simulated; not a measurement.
{"formula": "BaNiSc2S4", "space_group": "Cmcm", "property": "spin–orbit splittings at the band edges", "method": {"name": "r²SCAN with spin–orbit coupling", "program": "dft", "known_error": "In our tests on 11 semiconductors with no atom heavier than tellurium, r²SCAN's split-off energies were typically 5% under the measured ones (in Carrier and Wei, arXiv:cond-mat/0403409), while its gaps are usually too narrow, and its spin splittings have had only one test against measurement (Sakano et al., arXiv:1205.3005)."}, "notes": ["The bands, and so the gap, were made self-consistent with spin–orbit coupling, with no atom moved.", "The crystal has an inversion, which with time reversal keeps every level twofold, so no band's spins are split.", "Coordinates of k are in the reciprocal axes of the conventional cell."], "caution": "The crystal's structure or ground state is in some doubt; see the notes after the results.", "values": {"r²SCAN_gap_without_the_coupling_eV": 0.14, "r²SCAN_gap_with_the_coupling_eV": 0.13, "valence_top_at": "Γ", "conduction_bottom_at": "near k = (0, 1, 0.25)", "valence_spin_splitting_meV": 0, "valence_spin_splitting_coefficient_α_eV_Å": 0, "conduction_spin_splitting_meV": 0, "conduction_spin_splitting_coefficient_α_eV_Å": 0}, "structure": {"cell": {"a": 3.816, "b": 12.977, "c": 12.98}, "sites": [["Ba", "4c", 0, 0.1059, 0.25], ["Ni", "4c", 0, 0.8375, 0.25], ["Sc", "8f", 0, 0.3639, 0.0664], ["S", "4a", 0, 0, 0], ["S", "4c", 0, 0.4277, 0.25], ["S", "8f", 0, 0.2629, 0.6093]], "relaxed_in": "r²SCAN", "starting_structure": "a calculated one from the Alexandria database"}, "ground_state": {"method": "r²SCAN", "program": "dft", "energy_above_hull_meV_per_atom": 65, "magnetic_order": "none"}, "notes_on_the_results": {"notes": ["Without the coupling, neither edge is a threefold level that lies clear of the other bands, so no split-off energy is given.", "The remaining notes are on the crystal's structure and ground state.", "In r²SCAN, a gap as narrow as this crystal's is often half the real one, or less."]}, "run_times": {"this_property": ["r²SCAN+SOC single point with band energies (16 atoms, 80 k-points, with a search for the band edges over many further k-points): 25 s on 16 vCPUs (AMD EPYC)."]}}